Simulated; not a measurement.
{"formula": "Cd2GeP4", "space_group": "Pnma", "property": "point defect", "of": {"defect": "P vacancy", "site": ["P", "4c", 0.0992, 0.25, 0.9621]}, "method": {"name": "DD-RSH-CAM supercell at one k-point, with the atoms held where r²SCAN left them after a search in PBEsol, and corrected for its size", "program": "VASP 6.6.1, with our DFT code for the band gap and the permittivities, and pydefect 0.10.1 for the correction"}, "caution": "Some of these results are doubtful; see the notes after them.", "values": {"host_band_gap_eV": 1.26, "stable_charges": [1, 0, -1, -2], "transition_levels": [{"charges": "+1/0", "above_valence_band_eV": 0.65, "below_conduction_band_eV": 0.61}, {"charges": "0/-1", "above_valence_band_eV": 0.69, "below_conduction_band_eV": 0.57}, {"charges": "-1/-2", "above_valence_band_eV": 1.07, "below_conduction_band_eV": 0.19}]}, "structure": {"cell": {"a": 7.056, "b": 7.043, "c": 12.35}, "sites": [["Cd", "8d", 0.0914, 0.0185, 0.1331], ["Ge", "4c", 0.418, 0.25, 0.9206], ["P", "4c", 0.0959, 0.25, 0.4168], ["P", "4c", 0.0992, 0.25, 0.9621], ["P", "8d", 0.0433, 0.5151, 0.6708]], "relaxed_in": "r²SCAN", "starting_structure": "a guess, made by putting other elements into another crystal's structure, and relaxing or resizing it with learned potentials"}, "ground_state": {"method": "r²SCAN", "program": "our DFT code", "energy_above_hull_meV_per_atom": 31, "magnetic_order": "none"}, "notes_on_the_results": {"notes": ["Charges from +3 to −3 were calculated, in a supercell of 56 atoms whose images lie 10.0 Å apart. There, at one mean-value k-point, away from Γ, VASP relaxed 19 defect structures with PBEsol, and then, with r²SCAN, the best at each charge that the defect held. A relaxation stops, often at its first step in the second functional, once it is predicted to gain under 4 meV more in the first or 8 meV in the second, and that gain is counted. One that runs out of steps may have up to 50 meV left. The size correction (after Kumagai and Oba) uses a static permittivity of 13.5 to 15.4 by axis. Of three sites it is on the one that is lowest at a charge of +1, by 0.73 and 0.80 eV in PBEsol. Its other charges were started only there, and on another site its levels may differ.", "VASP then ran DD-RSH-CAM on five of the defect's structures and on the perfect cell, with the atoms held. Those are the states that were stable in r²SCAN or might become so, and the hybrid hasn't tested any other charge. The valence-band top is the perfect cell's highest level, moved by r²SCAN's step from its k-point to the true top, and the gap of 1.3 eV is DD-RSH-CAM's by our DFT code. DD-RSH-CAM's share of exact exchange falls from 100% at short range to 9% at long range, which is the inverse of the crystal's electronic permittivity, and is half way between at 0.4 Å.", "As the Fermi level rises through the gap, the defect's charge goes from +1 to 0, then −1, then −2. (+1/0) lies 0.65 eV above the valence-band top and 0.61 eV below the conduction-band bottom. (0/−1) lies 0.69 eV above the valence-band top and 0.57 eV below the conduction-band bottom. (−1/−2) lies 1.07 eV above the valence-band top and 0.19 eV below the conduction-band bottom.", "Counting from the valence-band top, the study from r²SCAN's energies, in HSE06's gap of 1.3 eV, has (+1/0) at 0.59 eV; (0/−1) at 0.67 eV; (−1/−2) at 1.02 eV. That puts (+1/0) 0.68 eV, (0/−1) 0.59 eV and (−1/−2) 0.24 eV below HSE06's conduction-band bottom.", "At a charge of +1, its nearest Ge (at first 2.31 Å away) moves about 0.3 Å inwards, and its 4 nearest Cd (at first 2.60 to 2.67 Å away) move by up to 0.3 Å outwards. At a charge of 0, with one unpaired electron and 45% of the atoms' spin on two Cd and one Ge, its nearest Ge (at first 2.31 Å away) moves about 0.3 Å inwards, and its 4 nearest Cd (at first 2.60 to 2.67 Å away) move by up to 0.2 Å outwards and 0.2 Å inwards. At a charge of −1, its nearest Ge (at first 2.31 Å away) moves about 0.3 Å inwards, and its 4 nearest Cd (at first 2.60 to 2.67 Å away) move by 0.1 to 0.4 Å inwards. At a charge of −2, with one unpaired electron and 43% of the atoms' spin on two Cd and one Ge, its nearest Ge (at first 2.31 Å away) moves about 0.25 Å inwards, and its 4 nearest Cd (at first 2.60 to 2.67 Å away) move by 0.1 to 0.4 Å inwards.", "That near the conduction-band bottom, and at so high a charge, (−1/−2) may not lie in the gap at all, given the error of the correction for the cell's size.", "In r²SCAN another spin lay about as low at a charge of −1. The hybrid wasn't run with that spin, so such a charge may be more stable than it seems here.", "The charge 0 is stable by only 0.02 eV, which is within this method's error, so it may not be stable at all.", "The remaining notes are on the crystal's structure and ground state.", "At its size, the gap in r²SCAN is typically 20 to 40% too narrow, by our tests, and can be under half the real one."], "on_the_method": {"known_error": "This sort of defect wasn't checked systematically, but donors' levels deeper than 0.1 eV were 0.4 eV from measured ones on average, and anion vacancies' 0.2 eV."}}, "run_times": {"this_property": ["Our DFT code, r²SCAN DFPT permittivity and Born charges with their ground state (28 atoms, 48 k-points, 320-point k-mesh for the density and further k-points of its own for the field's response): 7.1 min on 16 vCPUs (AMD EPYC).", "Our DFT code, RPA@r²SCAN dielectric matrix at one q-point with its ground state (28 atoms, 2 k-points, 2,561 empty bands, 100 eV screening cutoff): 3.1 min on 16 vCPUs (AMD EPYC).", "Our DFT code, DD-RSH-CAM single point (28 atoms, 24 k-points): 3.2 min on 32 vCPUs (AMD EPYC).", "Our DFT code, DD-RSH-CAM's screened stand-in single point with band energies (28 atoms, 24 k-points, bands at 6 k-points): 5.1 min on 32 vCPUs (AMD EPYC).", "Our DFT code, r²SCAN single point (28 atoms, 18 k-points): 19 s on 4 vCPUs (AMD EPYC).", "Our DFT code, HSE06 single point with band energies (28 atoms, 24 k-points, bands at 6 k-points): 4.4 min on 32 vCPUs (AMD EPYC).", "Our DFT code, r²SCAN single point with band energies (28 atoms, 32 k-points, bands at 4 k-points): 36 s on 4 vCPUs (AMD EPYC).", "Our DFT code, r²SCAN DFPT Γ-point phonons, permittivity and Born charges with their ground state (28 atoms, 48 k-points, 320-point k-mesh for the density and further k-points of its own for the field's response): 7.6 min on 16 vCPUs (AMD EPYC).", "pydefect, finite-size charge corrections, 25 runs: 2 to 3 s each on 4 vCPUs, summing to 61 s.", "Its runs, timed or not, include those on the perfect crystal, and the semilocal search for the defect's structures."]}}